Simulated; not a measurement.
{"material": "amorphous Sr₀.₈Si₀.₂O₁.₂ on Si", "family": "amorphous insulators on silicon, germanium and other cubic channels", "design": {"channel": "Si", "host": "Sr", "guest": "Si", "share": 0.2, "nitrogen": 0}, "what": "one periodic stack of amorphous Sr₀.₈Si₀.₂O₁.₂ and Si(001), with two interfaces", "formula": "Sr40O76Si98", "method": "A stack is periodic, with two abrupt interfaces on Si(001), and has no native oxide, interlayer, hydrogen or fixed charge. The insulator has just enough extra anions to take the electrons of the faces' cut bonds. The insulator was melted and quenched between the faces by the learned potential PET-MAD, with every mass set to 25 u, under restraints that keep the channel whole, its back bonds free of anions, the anions apart and the film unpolarised. Then r²SCAN relaxed it for up to about eight steps at one k-point, with the channel's inner planes held, and lined up the two sides by the potentials at their atoms. The insulator's edges are medians over 6 cells of the glass alone, which PET-MAD quenched and r²SCAN relaxed. They are from PBE0 with 1/ε∞ of exact exchange, in one snapshot of PET-MAD's zero-point and 300 K vibrations. The channel's edges are HSE06's at r²SCAN's lattice, with the valence edge raised as spin–orbit coupling raises r²SCAN's. The code is our DFT code, but for the channel's lattice and spin–orbit shift and the glass's ε∞, which are VASP's.", "check_against_measurements": {"summary": "This method failed its check, against internal photoemission from one group on 12 channels and photoemission from seven groups on silicon. Between channels, a change in the insulator's conduction edge over the channel's valence edge was 0.68 eV off (root mean square), where 0.5 was allowed and predicting no change gives 0.70. A change of insulator was 0.69 eV off for electrons, against 0.64, and 0.87 for holes, against 0.92. Without silica, both were about twice as far off as predicting no change. Against internal photoemission, the conduction edges of insulators other than silica lay 0.5 eV too low on silicon, on average, and 0.5 eV too high on germanium. Barriers for holes were 0.7 eV too high on average, and Al₂O₃'s and HfO₂'s on silicon 0.9 to 2.3 eV too high. Nine of the alloy channels weren't compared, SiGe among them. The channel's gap, which the barrier for electrons subtracts, is unchecked, as are the density, the permittivity and the bonds.", "properties": {}}, "caveats": ["The potential feels no long-range field, and it sets where the ions near the interface end up, and so the interface's dipole. Melting eight pairs again in r²SCAN moved their mean barriers by up to 0.7 eV, and the standard errors leave that out.", "A stack has a gap if r²SCAN gives it over 0.3 eV at its one k-point. The others are averaged in, and the mean is unsound if they are the majority.", "By our own rule, a cell is partly crystallised if its cations' strongest Bragg peak is over half a perfect crystal's. Glassy ones have 0.15 to 0.4 of it, and some lie between.", "The hybrid's gaps of these glasses can miss those of real films by about 2 eV either way. Silica's is 9.9 eV against a measured 8.9 (Afanas'ev and Stesmans, 2000)."], "this_stack": {"electron_barrier_ev": 1.228, "hole_barrier_ev": 2.743, "r2scan_gap_at_one_k_point_ev": 1.163}, "mean_of_all_stacks": {"electron_barrier_ev": 1.346, "hole_barrier_ev": 2.625, "percent_with_a_gap": 90.0}, "partly_crystallised": false, "strongest_bragg_peak_of_the_cations": 0.232, "mean_atom_of_the_channel_faces": {"bonds_to_insulator_anions": 2.0, "bonds_to_insulator_cations": 0.0, "bonds_along_the_face": 0.0, "share_with_under_four_bonds": 0.0}, "largest_force_left_ev_angstrom": 0.114, "quench_ps": 13.8, "structure_from_learned_potential": {"lattice_angstrom": [[10.88, 0.0, 0.0], [0.0, 10.88, 0.0], [0.0, 0.0, 34.064]], "sites_fractional": [["Si", 0.9787, 0.9793, 0.4024], ["Si", 0.2785, 0.27, 0.4012], ["Si", 0.0204, 0.5087, 0.3982], ["Si", 0.2277, 0.7202, 0.4018], ["Si", 0.5131, 0.0182, 0.3987], ["Si", 0.7267, 0.2266, 0.4028], ["Si", 0.4802, 0.4835, 0.4027], ["Si", 0.7681, 0.7738, 0.3983], ["Si", 0.13, 0.3692, 0.3601], ["Si", 0.3754, 0.1269, 0.3593], ["Si", 0.1236, 0.8716, 0.3626], ["Si", 0.3737, 0.6216, 0.3609], ["Si", 0.6236, 0.3743, 0.3622], ["Si", 0.8732, 0.1234, 0.3621], ["Si", 0.6237, 0.8771, 0.3591], ["Si", 0.8758, 0.624, 0.3603], ["Si", 0.9988, 0.2475, 0.321], ["Si", 0.2476, 0.9982, 0.3211], ["Si", 0.0008, 0.7502, 0.32], ["Si", 0.2503, 0.4987, 0.3195], ["Si", 0.5012, 0.2518, 0.3196], ["Si", 0.7505, 0.0017, 0.3195], ["Si", 0.4981, 0.7485, 0.3205], ["Si", 0.7485, 0.4986, 0.3209], ["Si", 0.125, 0.125, 0.2795], ["Si", 0.375, 0.375, 0.2795], ["Si", 0.125, 0.625, 0.2795], ["Si", 0.375, 0.875, 0.2795], ["Si", 0.625, 0.125, 0.2795], ["Si", 0.875, 0.375, 0.2795], ["Si", 0.625, 0.625, 0.2795], ["Si", 0.875, 0.875, 0.2795], ["Si", 0.0, 0.0, 0.2395], ["Si", 0.25, 0.25, 0.2395], ["Si", 0.0, 0.5, 0.2395], ["Si", 0.25, 0.75, 0.2395], ["Si", 0.5, 0.0, 0.2395], ["Si", 0.75, 0.25, 0.2395], ["Si", 0.5, 0.5, 0.2395], ["Si", 0.75, 0.75, 0.2395], ["Si", 0.125, 0.375, 0.1996], ["Si", 0.375, 0.125, 0.1996], ["Si", 0.125, 0.875, 0.1996], ["Si", 0.375, 0.625, 0.1996], ["Si", 0.625, 0.375, 0.1996], ["Si", 0.875, 0.125, 0.1996], ["Si", 0.625, 0.875, 0.1996], ["Si", 0.875, 0.625, 0.1996], ["Si", 0.0, 0.25, 0.1597], ["Si", 0.25, 0.0, 0.1597], ["Si", 0.0, 0.75, 0.1597], ["Si", 0.25, 0.5, 0.1597], ["Si", 0.5, 0.25, 0.1597], ["Si", 0.75, 0.0, 0.1597], ["Si", 0.5, 0.75, 0.1597], ["Si", 0.75, 0.5, 0.1597], ["Si", 0.125, 0.125, 0.1198], ["Si", 0.375, 0.375, 0.1198], ["Si", 0.125, 0.625, 0.1198], ["Si", 0.375, 0.875, 0.1198], ["Si", 0.625, 0.125, 0.1198], ["Si", 0.875, 0.375, 0.1198], ["Si", 0.625, 0.625, 0.1198], ["Si", 0.875, 0.875, 0.1198], ["Si", 0.9968, 0.003, 0.079], ["Si", 0.2463, 0.2532, 0.0791], ["Si", 0.9969, 0.5028, 0.0799], ["Si", 0.2498, 0.7496, 0.0808], ["Si", 0.4988, 0.9997, 0.0795], ["Si", 0.7474, 0.2509, 0.08], ["Si", 0.4993, 0.4996, 0.0789], ["Si", 0.7492, 0.7502, 0.0789], ["Si", 0.117, 0.3767, 0.0391], ["Si", 0.3727, 0.1287, 0.04], ["Si", 0.1235, 0.8737, 0.0414], ["Si", 0.3717, 0.6244, 0.0398], ["Si", 0.623, 0.3732, 0.0388], ["Si", 0.8692, 0.1282, 0.0386], ["Si", 0.6202, 0.8698, 0.0386], ["Si", 0.8729, 0.6257, 0.0385], ["Si", 0.9675, 0.2779, 0.9984], ["Si", 0.2641, 0.9825, 0.0028], ["Si", 0.0201, 0.7337, 1.0], ["Si", 0.2271, 0.5196, 0.0006], ["Si", 0.5152, 0.2303, 0.9985], ["Si", 0.7246, 0.016, 0.0006], ["Si", 0.4722, 0.7652, 0.9978], ["Si", 0.7594, 0.4854, 0.999], ["O", 0.2117, 0.0197, 0.9602], ["O", 0.516, 0.1875, 0.6567], ["Sr", 0.9034, 0.532, 0.6839], ["O", 0.3989, 0.2144, 0.5063], ["Sr", 0.1911, 0.6587, 0.6635], ["O", 0.4497, 0.9486, 0.6428], ["O", 0.8206, 0.5504, 0.6136], ["Si", 0.4297, 0.5568, 0.607], ["O", 0.8738, 0.61, 0.8803], ["O", 0.9484, 0.285, 0.5465], ["Sr", 0.6053, 0.3562, 0.6961], ["O", 0.7116, 0.7245, 0.4391], ["Sr", 0.056, 0.5719, 0.9141], ["Sr", 0.3422, 0.1645, 0.7588], ["Sr", 0.9859, 0.1832, 0.6863], ["Si", 0.7417, 0.9434, 0.857], ["Sr", 0.4848, 0.9028, 0.8151], ["O", 0.8808, 0.9249, 0.8739], ["O", 0.9778, 0.0616, 0.6283], ["Sr", 0.8258, 0.1045, 0.5737], ["O", 0.0293, 0.0287, 0.4437], ["Si", 0.3003, 0.365, 0.8496], ["O", 0.4873, 0.7186, 0.9528], ["O", 0.2514, 0.1734, 0.6062], ["O", 0.6908, 0.5422, 0.9617], ["O", 0.6717, 0.5629, 0.6748], ["O", 0.5816, 0.5391, 0.6004], ["Sr", 0.5007, 0.7643, 0.4661], ["O", 0.1549, 0.6374, 0.5546], ["O", 0.9724, 0.4504, 0.4391], ["O", 0.6613, 0.2386, 0.5452], ["O", 0.9831, 0.7339, 0.6775], ["O", 0.6924, 0.0844, 0.8661], ["O", 0.3768, 0.3774, 0.413], ["Sr", 0.171, 0.4055, 0.7375], ["O", 0.1362, 0.1003, 0.8845], ["O", 0.9943, 0.7357, 0.7946], ["O", 0.4124, 0.3634, 0.7289], ["Sr", 0.7828, 0.4217, 0.5539], ["O", 0.8197, 0.3286, 0.7211], ["Sr", 0.5931, 0.1245, 0.4883], ["O", 0.3597, 0.9872, 0.8738], ["Sr", 0.1175, 0.0149, 0.5697], ["Sr", 0.5635, 0.0343, 0.92], ["O", 0.4536, 0.9709, 0.4393], ["O", 0.5299, 0.0984, 0.7861], ["O", 0.4668, 0.2699, 0.9553], ["Si", 0.3175, 0.7461, 0.7536], ["O", 0.198, 0.375, 0.5018], ["Sr", 0.1484, 0.6033, 0.8179], ["O", 0.2384, 0.2127, 0.4441], ["Sr", 0.519, 0.7719, 0.6856], ["O", 0.1696, 0.7215, 0.8784], ["Sr", 0.9534, 0.7116, 0.5795], ["Sr", 0.8413, 0.9103, 0.6581], ["O", 0.2759, 0.7596, 0.4446], ["Si", 0.263, 0.0922, 0.8589], ["Sr", 0.4675, 0.2314, 0.5782], ["Sr", 0.7681, 0.7367, 0.9272], ["Sr", 0.7351, 0.0431, 0.7552], ["O", 0.1257, 0.628, 0.9874], ["Si", 0.564, 0.0443, 0.6522], ["O", 0.6154, 0.1185, 0.9886], ["Si", 0.6893, 0.6039, 0.6292], ["O", 0.6781, 0.7518, 0.6254], ["Sr", 0.2949, 0.8267, 0.921], ["O", 0.823, 0.2304, 0.7947], ["Sr", 0.2384, 0.0043, 0.6558], ["Sr", 0.1005, 0.571, 0.4888], ["Sr", 0.5453, 0.8637, 0.5776], ["Sr", 0.0787, 0.8821, 0.8389], ["Sr", 0.1432, 0.3456, 0.5736], ["O", 0.4247, 0.4464, 0.8534], ["O", 0.3415, 0.2241, 0.8657], ["O", 0.964, 0.4199, 0.7785], ["Sr", 0.4622, 0.5052, 0.7779], ["O", 0.3736, 0.8813, 0.9908], ["O", 0.8713, 0.6059, 0.5133], ["O", 0.8683, 0.3864, 0.9863], ["O", 0.1943, 0.8118, 0.6064], ["Sr", 0.2405, 0.9693, 0.469], ["O", 0.1986, 0.1732, 0.7049], ["Si", 0.2523, 0.7447, 0.5672], ["O", 0.7671, 0.2715, 0.4462], ["O", 0.2603, 0.6052, 0.7532], ["Sr", 0.6172, 0.2446, 0.8267], ["O", 0.9157, 0.0033, 0.7191], ["O", 0.927, 0.9075, 0.5504], ["O", 0.7275, 0.8986, 0.8112], ["O", 0.763, 0.9645, 0.958], ["O", 0.177, 0.4024, 0.8744], ["O", 0.1081, 0.4441, 0.6714], ["O", 0.6384, 0.8576, 0.8807], ["O", 0.2649, 0.8156, 0.7921], ["Sr", 0.759, 0.5104, 0.4546], ["Sr", 0.0349, 0.2505, 0.8277], ["Sr", 0.4872, 0.4948, 0.9337], ["O", 0.2856, 0.8486, 0.5347], ["Sr", 0.8115, 0.6598, 0.8184], ["O", 0.6353, 0.9879, 0.6907], ["O", 0.3882, 0.675, 0.5784], ["O", 0.5348, 0.5411, 0.4421], ["O", 0.2757, 0.4678, 0.9591], ["O", 0.2539, 0.358, 0.804], ["Sr", 0.9867, 0.2395, 0.4762], ["Si", 0.2611, 0.2434, 0.493], ["Si", 0.8279, 0.3583, 0.7686], ["O", 0.6208, 0.9019, 0.5123], ["O", 0.9771, 0.7845, 0.9578], ["O", 0.405, 0.5976, 0.6517], ["O", 0.2121, 0.0837, 0.8143], ["O", 0.1693, 0.1396, 0.5117], ["O", 0.8725, 0.8745, 0.4142], ["O", 0.4683, 0.7325, 0.758], ["Sr", 0.0462, 0.8426, 0.7364], ["O", 0.2809, 0.8141, 0.712], ["O", 0.1203, 0.6157, 0.4131], ["Sr", 0.3073, 0.3154, 0.6606], ["O", 0.6203, 0.1197, 0.4126], ["Sr", 0.2311, 0.247, 0.9381], ["Sr", 0.9807, 0.0099, 0.935], ["Sr", 0.824, 0.8334, 0.4941], ["O", 0.364, 0.4289, 0.5961], ["O", 0.7047, 0.4402, 0.7814], ["O", 0.0205, 0.2223, 0.9585], ["O", 0.653, 0.0345, 0.6136]]}, "structure_after_r2scan": {"lattice_angstrom": [[10.88, 0.0, 0.0], [0.0, 10.88, 0.0], [0.0, 0.0, 34.064]], "sites_fractional": [["Si", 0.9803, 0.9823, 0.4011], ["Si", 0.284, 0.2745, 0.3996], ["Si", 0.0227, 0.5113, 0.3971], ["Si", 0.2313, 0.7228, 0.4], ["Si", 0.5173, 0.0206, 0.3979], ["Si", 0.7311, 0.229, 0.4013], ["Si", 0.4848, 0.4876, 0.4017], ["Si", 0.7689, 0.7756, 0.3976], ["Si", 0.1315, 0.3707, 0.3595], ["Si", 0.3784, 0.1282, 0.3587], ["Si", 0.1265, 0.8748, 0.3621], ["Si", 0.3766, 0.6234, 0.36], ["Si", 0.6263, 0.3762, 0.3617], ["Si", 0.8754, 0.1252, 0.361], ["Si", 0.6252, 0.878, 0.3585], ["Si", 0.8757, 0.6246, 0.36], ["Si", 0.0006, 0.2489, 0.3203], ["Si", 0.2495, 0.0001, 0.3205], ["Si", 0.0019, 0.7515, 0.32], ["Si", 0.252, 0.5, 0.3191], ["Si", 0.5033, 0.2535, 0.3192], ["Si", 0.7516, 0.0026, 0.3191], ["Si", 0.4997, 0.75, 0.3198], ["Si", 0.7497, 0.4996, 0.3202], ["Si", 0.125, 0.125, 0.2795], ["Si", 0.375, 0.375, 0.2795], ["Si", 0.125, 0.625, 0.2795], ["Si", 0.375, 0.875, 0.2795], ["Si", 0.625, 0.125, 0.2795], ["Si", 0.875, 0.375, 0.2795], ["Si", 0.625, 0.625, 0.2795], ["Si", 0.875, 0.875, 0.2795], ["Si", 0.0, 0.0, 0.2395], ["Si", 0.25, 0.25, 0.2395], ["Si", 0.0, 0.5, 0.2395], ["Si", 0.25, 0.75, 0.2395], ["Si", 0.5, 0.0, 0.2395], ["Si", 0.75, 0.25, 0.2395], ["Si", 0.5, 0.5, 0.2395], ["Si", 0.75, 0.75, 0.2395], ["Si", 0.125, 0.375, 0.1996], ["Si", 0.375, 0.125, 0.1996], ["Si", 0.125, 0.875, 0.1996], ["Si", 0.375, 0.625, 0.1996], ["Si", 0.625, 0.375, 0.1996], ["Si", 0.875, 0.125, 0.1996], ["Si", 0.625, 0.875, 0.1996], ["Si", 0.875, 0.625, 0.1996], ["Si", 0.0, 0.25, 0.1597], ["Si", 0.25, 0.0, 0.1597], ["Si", 0.0, 0.75, 0.1597], ["Si", 0.25, 0.5, 0.1597], ["Si", 0.5, 0.25, 0.1597], ["Si", 0.75, 0.0, 0.1597], ["Si", 0.5, 0.75, 0.1597], ["Si", 0.75, 0.5, 0.1597], ["Si", 0.125, 0.125, 0.1198], ["Si", 0.375, 0.375, 0.1198], ["Si", 0.125, 0.625, 0.1198], ["Si", 0.375, 0.875, 0.1198], ["Si", 0.625, 0.125, 0.1198], ["Si", 0.875, 0.375, 0.1198], ["Si", 0.625, 0.625, 0.1198], ["Si", 0.875, 0.875, 0.1198], ["Si", 0.9985, 0.0016, 0.0791], ["Si", 0.2474, 0.2519, 0.0791], ["Si", 0.9984, 0.5015, 0.0799], ["Si", 0.2504, 0.7491, 0.0804], ["Si", 0.4996, 0.9984, 0.0793], ["Si", 0.7482, 0.2501, 0.0799], ["Si", 0.4999, 0.4993, 0.0789], ["Si", 0.7502, 0.7491, 0.079], ["Si", 0.1195, 0.3755, 0.0391], ["Si", 0.3723, 0.126, 0.0396], ["Si", 0.1234, 0.8725, 0.0406], ["Si", 0.3734, 0.6239, 0.0393], ["Si", 0.624, 0.3737, 0.0388], ["Si", 0.8721, 0.1268, 0.039], ["Si", 0.623, 0.8693, 0.0384], ["Si", 0.8731, 0.6234, 0.0386], ["Si", 0.9712, 0.2746, 0.9987], ["Si", 0.2667, 0.9779, 0.0018], ["Si", 0.0192, 0.7304, 0.0], ["Si", 0.2279, 0.5192, 0.0002], ["Si", 0.5175, 0.2285, 0.9994], ["Si", 0.7287, 0.0161, 0.0007], ["Si", 0.4773, 0.7643, 0.9977], ["Si", 0.7636, 0.4818, 0.9984], ["O", 0.2175, 0.016, 0.9587], ["O", 0.5442, 0.203, 0.6556], ["Sr", 0.9267, 0.5439, 0.6801], ["O", 0.4116, 0.2273, 0.5046], ["Sr", 0.2112, 0.6761, 0.6585], ["O", 0.4762, 0.9654, 0.6414], ["O", 0.841, 0.5586, 0.6109], ["Si", 0.4513, 0.5745, 0.6018], ["O", 0.8757, 0.6212, 0.8786], ["O", 0.9651, 0.2976, 0.5453], ["Sr", 0.6323, 0.366, 0.6979], ["O", 0.7139, 0.7308, 0.4392], ["Sr", 0.0603, 0.5934, 0.9124], ["Sr", 0.3657, 0.1851, 0.7578], ["Sr", 0.012, 0.1967, 0.6843], ["Si", 0.756, 0.9578, 0.8557], ["Sr", 0.5027, 0.9268, 0.813], ["O", 0.8952, 0.9368, 0.8717], ["O", 0.0053, 0.0729, 0.6267], ["Sr", 0.847, 0.117, 0.5718], ["O", 0.0263, 0.0313, 0.4433], ["Si", 0.3181, 0.3859, 0.8493], ["O", 0.5021, 0.7202, 0.9527], ["O", 0.276, 0.1874, 0.6043], ["O", 0.6989, 0.5375, 0.9601], ["O", 0.6902, 0.5679, 0.6715], ["O", 0.6034, 0.5566, 0.5956], ["Sr", 0.5028, 0.7705, 0.4682], ["O", 0.1716, 0.6448, 0.5535], ["O", 0.9791, 0.4556, 0.4389], ["O", 0.6791, 0.2459, 0.5429], ["O", 0.0046, 0.7464, 0.676], ["O", 0.7109, 0.1007, 0.8642], ["O", 0.3808, 0.3819, 0.4122], ["Sr", 0.1939, 0.4234, 0.736], ["O", 0.1501, 0.1112, 0.8829], ["O", 0.0074, 0.7551, 0.7929], ["O", 0.4331, 0.3841, 0.7263], ["Sr", 0.7978, 0.4318, 0.5515], ["O", 0.8534, 0.347, 0.72], ["Sr", 0.604, 0.1315, 0.4868], ["O", 0.3777, 0.0079, 0.872], ["Sr", 0.1369, 0.0228, 0.5679], ["Sr", 0.5797, 0.0579, 0.9183], ["O", 0.4582, 0.9733, 0.4386], ["O", 0.5569, 0.1257, 0.7847], ["O", 0.4718, 0.2669, 0.9555], ["Si", 0.3369, 0.7634, 0.7519], ["O", 0.2087, 0.3816, 0.499], ["Sr", 0.1542, 0.6161, 0.8165], ["O", 0.2458, 0.2148, 0.4425], ["Sr", 0.5389, 0.7848, 0.684], ["O", 0.1778, 0.7426, 0.8766], ["Sr", 0.9655, 0.7193, 0.5741], ["Sr", 0.865, 0.9238, 0.6565], ["O", 0.2777, 0.759, 0.4435], ["Si", 0.2787, 0.1121, 0.8581], ["Sr", 0.485, 0.2457, 0.5757], ["Sr", 0.7609, 0.7392, 0.9273], ["Sr", 0.7602, 0.0586, 0.7546], ["O", 0.124, 0.6248, 0.9871], ["Si", 0.5912, 0.0594, 0.6518], ["O", 0.6191, 0.1185, 0.9895], ["Si", 0.71, 0.6134, 0.6265], ["O", 0.7043, 0.7622, 0.6242], ["Sr", 0.3199, 0.8384, 0.9169], ["O", 0.8519, 0.2482, 0.7934], ["Sr", 0.2646, 0.0226, 0.6533], ["Sr", 0.1173, 0.5813, 0.486], ["Sr", 0.5722, 0.877, 0.5776], ["Sr", 0.0938, 0.9039, 0.8364], ["Sr", 0.1629, 0.3576, 0.5708], ["O", 0.4419, 0.4656, 0.8568], ["O", 0.3497, 0.2457, 0.8679], ["O", 0.9921, 0.4396, 0.7786], ["Sr", 0.4769, 0.5217, 0.7777], ["O", 0.3753, 0.8764, 0.9899], ["O", 0.8858, 0.6192, 0.5115], ["O", 0.8699, 0.3801, 0.986], ["O", 0.2226, 0.8267, 0.602], ["Sr", 0.2415, 0.9728, 0.4654], ["O", 0.225, 0.1915, 0.7026], ["Si", 0.2708, 0.7544, 0.5625], ["O", 0.7743, 0.2745, 0.4445], ["O", 0.2776, 0.6234, 0.7543], ["Sr", 0.6485, 0.269, 0.8262], ["O", 0.9406, 0.0175, 0.7173], ["O", 0.9424, 0.9201, 0.5478], ["O", 0.7407, 0.9135, 0.8099], ["O", 0.7688, 0.9698, 0.9575], ["O", 0.1863, 0.4276, 0.8686], ["O", 0.1345, 0.4615, 0.6695], ["O", 0.6494, 0.8753, 0.8791], ["O", 0.2816, 0.8438, 0.7877], ["Sr", 0.7645, 0.5169, 0.4529], ["Sr", 0.0546, 0.2687, 0.8289], ["Sr", 0.4923, 0.4927, 0.9346], ["O", 0.2929, 0.8529, 0.5276], ["Sr", 0.8218, 0.6817, 0.8163], ["O", 0.6579, 0.0018, 0.6911], ["O", 0.4105, 0.6875, 0.5708], ["O", 0.5393, 0.5457, 0.4412], ["O", 0.2787, 0.4674, 0.9588], ["O", 0.2908, 0.3771, 0.8021], ["Sr", 0.9977, 0.2468, 0.4747], ["Si", 0.2729, 0.2499, 0.491], ["Si", 0.8575, 0.3768, 0.7675], ["O", 0.6341, 0.9124, 0.5112], ["O", 0.9727, 0.7796, 0.9578], ["O", 0.4263, 0.6236, 0.6456], ["O", 0.2327, 0.1092, 0.813], ["O", 0.1831, 0.1456, 0.5102], ["O", 0.8754, 0.8759, 0.4121], ["O", 0.4873, 0.748, 0.7571], ["Sr", 0.0702, 0.8551, 0.7346], ["O", 0.3039, 0.8226, 0.7086], ["O", 0.1221, 0.6199, 0.4105], ["Sr", 0.3326, 0.334, 0.6583], ["O", 0.6248, 0.1223, 0.4114], ["Sr", 0.2378, 0.245, 0.9403], ["Sr", 0.9886, 0.0065, 0.9348], ["Sr", 0.8359, 0.8464, 0.4909], ["O", 0.3852, 0.4452, 0.5931], ["O", 0.7314, 0.4557, 0.7791], ["O", 0.0264, 0.2177, 0.9591], ["O", 0.6851, 0.045, 0.6145]]}, "definitions": "The barrier for holes is the channel's valence edge less the insulator's, and that for electrons is the insulator's conduction edge less the channel's. By our own rule, the glass's valence edge passes over one filled level for every 20 anions, which in oxides usually puts it 0.2 to 0.7 eV under the highest, and with nitrogen can put it further. Its conduction edge passes over up to as many empty levels that are spread over fewer than ten atoms.", "run_times": ["r²SCAN and HSE06 on the channel's crystal in our DFT code (8 atoms): 26 s on 16 vCPUs (Intel Xeon).", "melt, quench and vibrations of the glass with PET-MAD, 6 runs (99 atoms): 1,245 to 2,985 s each on 4 vCPUs (AMD EPYC).", "r²SCAN relaxation of the glass in our DFT code, 6 runs (99 atoms): 154 to 745 s each on 16 vCPUs (AMD EPYC, Intel Xeon).", "levels of the glass in our DFT code, once with HSE06 and twice with dielectric-dependent PBE0, 6 runs (99 atoms): 181 to 401 s each on 16 vCPUs (AMD EPYC, Intel Xeon).", "melt and quench of the insulator on the channel with PET-MAD, 10 runs (214 atoms): 518 to 1,277 s each on 16 vCPUs (AMD EPYC, Intel Xeon).", "r²SCAN relaxation of the stack in our DFT code, 10 runs (214 atoms): 143 to 345 s each on 16 vCPUs (AMD EPYC, Intel Xeon)."]}